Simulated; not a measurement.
{"what": "The passage of one W atom through graphene with a six-atom hole (one ring) whose 6 rim atoms each carry one F.", "series": ["Metals through graphene with a six-atom hole (one ring) whose 6 rim atoms each carry one F (the metal changes)", "W through openings in graphene (the opening changes)"], "method": "Plane-wave PAW DFT in our DFT code, with a smooth cutoff about 570 eV, Gaussian smearing of 0.05 eV, a dipole correction and a search for lower electronic states at each minimum and top. Structures, and every value that names no other method, are from r²SCAN+rVV10 on a shifted 2×2 k-mesh, at its own lattice constant. The values of HSE06+rVV10, rev-vdW-DF2, RPBE are single points at those structures, and not their own minima or saddles. HSE06's rVV10 has our DFT code's own fitted damping. RPBE has no dispersion. Each value under energies includes the change that r²SCAN+rVV10 gave on a shifted 4×4 k-mesh. The periodic cell is neutral, with one guest, and the sheet free-standing, with no substrate, metal film or field. Energies are static, with no zero-point or thermal terms, and with collinear spin and no spin–orbit coupling.", "search": "The learned potential PET-MAD-S 1.6 proposed the structures: it dropped the atom on up to ten spots of each face (or of one, where they're alike) and put it at 16 random places in the sheet, all within 2.3 Å of the defect's middle, and relaxed 2 ways through, of which 1 had its minima relaxed in DFT. The minima and tops given here were then relaxed in r²SCAN+rVV10, with every atom free and the cell fixed, the tops by a climbing elastic band. The atom was also dropped into the widest channel in r²SCAN+rVV10 itself. The path is the lowest over all those hops, which may be joined through copies by symmetry. Hops that looked far lower than the highest weren't climbed. No path was tried on which the atom stays behind in place of one of the sheet's, so a lower route may exist.", "lab_check": "The barriers are unchecked, as we found no measured one for a metal's passage through a known opening. Against related measurements, mostly on supported sheets or bulk crystals, r²SCAN+rVV10 missed two of our marks. Taking a top under the free atom's energy plus 0.3 eV as passable, it gave 4 of 5 reported outcomes (3 of them inferred with DFT's help), but not the only one that was blocked, Au at bilayer silica. For K on graphene it gave a binding 46% (0.46 eV) stronger, and a height just over 7% lower, than those on graphite, against marks of 25% and 7%. It met our marks on 6 bond lengths in graphene's holes (1.2% off on average; 4 are EXAFS fits of N-doped carbon powders) and on adatoms' sites and magnetism (5 of 6 right, but not Co's site).", "known_errors": "The search can miss a lower path or minimum. A second one, with other random starts and twice the effort, moved 5 of 58 random cases' barriers by over 0.1 eV: one down by 0.4 eV (53%), and four up by 8 to 14%. Another learned potential led DFT to a barrier over 0.1 eV lower in 2 of 27 (by 4 to 5%), and to such a deeper minimum in 1 of 28 (by 7% of its binding). Cells about twice as large moved 10 barriers by 0.05 eV on average (1.5% of their mean, but 45% of the smallest), and their binding energies by up to 7%, though the cases that depend most on the k-mesh weren't among them. In 4 cases VASP, on the same structures, differed by up to 0.02 eV in the barrier (at most 8%) and up to 0.13 eV in the binding energy (29% of that one).", "definitions": "A minimum counts if the guest has pulled none of the sheet's atoms from its place and lies within 3.1 Å of the defect's axis, or else only where no other was found. A landing is the lowest such one that an atom dropped from that side relaxed into, which can lie within the sheet, or at which the proposed paths stopped at over 0.5 Å from the middle on that side, if the way from there has the same top. A barrier is the path's top over that landing, so it leaves out the energy to get away again afterwards. The binding energy is the free atom's and the empty sheet's, less that of the deepest minimum that counts, which needn't lie on the path. A height is over the sheet's middle plane, as that lies about the atom. The solid metal is bcc W.", "empty_sheet": {"cell": "C66F6", "unstrained_lattice_constant_A": 2.455, "faces_are_alike": true, "widest_straight_channel_radius_to_the_nuclei_A": 1.74, "buckling_A": 0.48, "cell_moment_muB": {"r²SCAN+rVV10": 0.0, "HSE06+rVV10": 0.0, "rev-vdW-DF2": 0.0, "RPBE": 0.0}, "work_function_of_the_upper_face_eV": 4.32, "about": "This is the lowest form that was found from starts near the plain cut. One whose atoms have hopped to other sites could be lower.", "largest_move_as_the_opening_relaxed_A": 0.26}, "free_atom_moment_muB": {"r²SCAN+rVV10": 6.0, "HSE06+rVV10": 6.0, "rev-vdW-DF2": 6.0, "RPBE": 6.0}, "outcome": "A trap lies on the path, out of which the atom has to climb about 7.8 eV in r²SCAN+rVV10, more than the barrier from above. The highest hop stays outside the sheet, on one face, so the crossing itself is easier than the barrier. In r²SCAN+rVV10 the cell's moment is 2 μB at the upper landing and 4 at the top, so the barrier assumes that the spin changes freely on the way.", "energies": {"barrier_from_above_eV": {"r²SCAN+rVV10": 1.67, "HSE06+rVV10": 1.82, "rev-vdW-DF2": 1.82, "RPBE": 1.81}, "binding_energy_eV": {"r²SCAN+rVV10": 1.86, "HSE06+rVV10": 1.68, "rev-vdW-DF2": 2.33, "RPBE": 1.47}, "top_over_the_free_atom_eV": {"r²SCAN+rVV10": -0.18, "HSE06+rVV10": 0.14, "rev-vdW-DF2": -0.51, "RPBE": 0.34}, "deepest_minimum_over_the_solid_metal_eV": {"r²SCAN+rVV10": 6.5}, "top_over_the_solid_metal_eV": {"r²SCAN+rVV10": 8.17}, "deepest_minimum_over_an_adatom_on_the_perfect_sheet_eV": {"r²SCAN+rVV10": -1.26, "HSE06+rVV10": -1.12, "rev-vdW-DF2": -1.66, "RPBE": -1.42}, "top_over_an_adatom_on_the_perfect_sheet_eV": {"r²SCAN+rVV10": 0.41, "HSE06+rVV10": 0.69, "rev-vdW-DF2": 0.16, "RPBE": 0.39}}, "agreement": {"barrier_from_above": "The 4 functionals span 0.15 eV (9% of r²SCAN+rVV10's value), and agree on the sign.", "binding_energy": "The 4 functionals span 0.86 eV (46% of r²SCAN+rVV10's value), and agree on the sign.", "top_over_the_free_atom": "The 4 functionals span 0.85 eV (472% of r²SCAN+rVV10's value), and differ in sign."}, "landing_from_above": {"height_A": 0.98, "nearest_neighbours_A": {"C": [2.02, 2.02, 2.23, 2.25], "F": [2.33, 2.33]}, "guest_hirshfeld_moment_muB": 2.05, "guest_bader_charge_e": 1.32, "largest_move_of_a_sheet_atom_A": 3.09, "cell_moment_muB": {"r²SCAN+rVV10": 2.0, "HSE06+rVV10": 2.0, "rev-vdW-DF2": 2.0, "RPBE": 2.0}, "work_function_of_the_upper_face_eV": 4.15}, "top_of_the_path": {"height_A": -1.9, "nearest_neighbours_A": {"C": [2.03, 2.27, 2.54], "F": [2.11]}, "guest_hirshfeld_moment_muB": 3.27, "guest_bader_charge_e": 0.97, "largest_move_of_a_sheet_atom_A": 0.38, "cell_moment_muB": {"r²SCAN+rVV10": 4.0, "HSE06+rVV10": 4.0, "rev-vdW-DF2": 4.0, "RPBE": 4.0}, "work_function_of_the_upper_face_eV": 4.25, "energy_of_bending_the_sheet_alone_eV": 2.24}, "lower_minimum_with_an_atom_of_the_sheet_out_of_its_place": {"under_the_deepest_that_counts_eV": 6.13, "height_A": 0.0, "from_the_axis_A": 1.07, "nearest_neighbours_A": {"F": [1.89, 1.89, 2.28, 2.29], "C": [2.01, 2.01]}, "sheet_bonds_opened": ["C–F from 1.33 to 2.80 Å", "C–F from 1.33 to 2.80 Å"]}, "path": {"about": "From above to below, in r²SCAN+rVV10, without the finer mesh. Energies count from the landing from above, and the images' include the smearing's entropy.", "steps": [{"minimum_eV": 0.0, "height_A": 0.98, "nearest_neighbours_A": {"C": [2.02, 2.02, 2.23, 2.25], "F": [2.33, 2.33]}}, {"hop": "climbed", "top_eV": 1.39, "images_height_A": [0.98, 1.36, 1.92, 1.97, 2.01], "images_eV": [0.0, 0.28, 1.39, 0.94, 0.75], "images_cell_moment_muB": [2.0, 2.0, 4.0, 4.0, 4.0]}, {"minimum_eV": 0.75, "height_A": 2.01, "nearest_neighbours_A": {"C": [2.05, 2.22, 2.55]}}, {"hop": "climbed", "top_eV": 1.67, "images_height_A": [2.01, 1.9, 1.77, 1.48, 1.2, 1.22], "images_eV": [0.75, 1.67, 0.11, -0.9, -3.09, -3.28], "images_cell_moment_muB": [4.0, 4.0, 2.0, 2.0, 2.0, 2.0]}, {"minimum_eV": -3.28, "height_A": 1.22, "nearest_neighbours_A": {"F": [1.87], "C": [1.94, 2.09, 2.33, 2.34]}}, {"hop": "not climbed, as it looked far lower than the highest"}, {"minimum_eV": -6.13, "height_A": 0.0, "nearest_neighbours_A": {"F": [1.89, 1.89, 2.28, 2.29], "C": [2.01, 2.01]}}, {"hop": "climbed", "top_eV": -2.69, "images_height_A": [0.0, -0.06, -0.31, -0.88, -1.22], "images_eV": [-6.13, -6.09, -5.38, -2.69, -3.28], "images_cell_moment_muB": [2.0, 2.0, 2.0, 2.0, 2.0]}, {"minimum_eV": -3.28, "height_A": -1.22, "nearest_neighbours_A": {"F": [1.87], "C": [1.94, 2.09, 2.33, 2.34]}}, {"hop": "climbed", "top_eV": 1.67, "images_height_A": [-1.22, -1.2, -1.46, -1.76, -1.9, -2.01], "images_eV": [-3.28, -3.13, -1.03, 0.11, 1.67, 0.76], "images_cell_moment_muB": [2.0, 2.0, 2.0, 2.0, 4.0, 4.0]}, {"minimum_eV": 0.75, "height_A": -2.01, "nearest_neighbours_A": {"C": [2.05, 2.22, 2.55]}}, {"hop": "a copy of another by symmetry", "top_eV": 1.39, "images_height_A": [-2.01, -1.97, -1.92, -1.36, -0.98], "images_eV": [0.75, 0.94, 1.39, 0.28, 0.0], "images_cell_moment_muB": [4.0, 4.0, 4.0, 2.0, 2.0]}, {"minimum_eV": 0.0, "height_A": -0.98, "nearest_neighbours_A": {"C": [2.02, 2.02, 2.23, 2.25], "F": [2.33, 2.33]}}], "crosses_this_far_from_the_axis_A": 1.1}, "structures": {"about": "Cartesian positions in Å, from r²SCAN+rVV10, of the guest and of 24 of the sheet's atoms about its way.", "cell": [[14.728, 0.0, 0.0], [-7.364, 12.755, 0.0], [0.0, 0.0, 14.0]], "empty": ["C 0.00 2.94 0.24", "C 2.47 -2.84 0.01", "C 3.69 -3.55 -0.11", "C 2.54 -1.47 0.24", "C 2.54 1.47 -0.24", "C 3.69 0.72 -0.01", "C 1.23 3.56 0.01", "C 2.47 2.84 -0.01", "C 3.69 -0.72 0.01", "C 4.92 -1.42 -0.11", "C 4.92 1.42 0.11", "C -2.47 -2.84 0.01", "C -1.23 -3.56 -0.01", "C -2.54 -1.47 0.24", "C -2.54 1.47 -0.24", "C 1.23 -4.97 0.11", "C 0.00 -2.94 -0.24", "C 1.23 -3.56 -0.01", "F -1.50 -0.87 0.82", "F -1.50 0.87 -0.82", "F 0.00 1.74 0.82", "F 1.50 0.87 -0.82", "F 1.50 -0.87 0.82", "F 0.00 -1.74 -0.82"], "landing_from_above": ["W 0.90 -1.49 0.34", "C -0.04 2.99 0.67", "C 2.48 -2.83 -0.50", "C 3.69 -3.53 -0.20", "C 2.54 -1.41 -0.85", "C 2.53 1.46 0.03", "C 3.70 0.71 -0.10", "C 1.20 3.56 0.39", "C 2.44 2.82 0.26", "C 3.72 -0.70 -0.34", "C 4.92 -1.40 -0.17", "C 4.92 1.42 0.07", "C -2.46 -2.87 -0.02", "C -1.25 -3.58 -0.21", "C -2.52 -1.49 0.19", "C -2.53 1.52 -0.01", "C 1.21 -4.96 -0.14", "C -0.07 -2.90 -0.74", "C 1.21 -3.57 -0.47", "F -1.33 -0.93 0.69", "F -1.43 0.99 -0.57", "F -0.11 1.83 1.35", "F 1.33 0.76 -0.08", "F 2.24 -1.02 -2.18", "F -0.31 -2.46 -2.08"], "top_of_the_path": ["W 2.09 -1.27 -1.83", "C -0.01 2.94 0.31", "C 2.47 -2.86 0.11", "C 3.69 -3.55 0.00", "C 2.44 -1.41 0.16", "C 2.53 1.50 -0.26", "C 3.69 0.73 -0.21", "C 1.22 3.56 0.09", "C 2.46 2.85 0.02", "C 3.66 -0.72 -0.28", "C 4.91 -1.43 -0.22", "C 4.91 1.42 -0.05", "C -2.47 -2.84 0.02", "C -1.23 -3.55 0.06", "C -2.53 -1.46 0.17", "C -2.54 1.48 -0.29", "C 1.23 -4.99 0.19", "C 0.01 -2.94 0.04", "C 1.24 -3.57 0.14", "F -1.46 -0.85 0.66", "F -1.49 0.92 -0.88", "F -0.03 1.74 0.89", "F 1.41 0.90 -0.75", "F 1.67 -0.85 1.16", "F 0.15 -1.75 -1.14"]}, "run_times": ["relaxation with r²SCAN+rVV10 in our DFT code (2 atoms): 4 s on 8 vCPUs (AMD EPYC).", "starting structures, relaxed by the learned potential PET-MAD-S 1.6 (72 atoms): 56 s on 4 vCPUs (AMD EPYC).", "r²SCAN+rVV10 relaxations in our DFT code, with searches for lower electronic states, 18 runs (72 to 73 atoms): 156 to 1,128 s each on 16 vCPUs (AMD EPYC, Intel Xeon).", "a search for resting places and paths, by the learned potential PET-MAD-S 1.6 (73 atoms): 883 s on 8 vCPUs (AMD EPYC).", "r²SCAN+rVV10 climbing elastic band in our DFT code, with a search for lower electronic states at its top, 4 runs (73 atoms): 1,371 to 2,421 s each on 16 vCPUs (AMD EPYC).", "single points in our DFT code, with searches for lower electronic states, by r²SCAN+rVV10, rev-vdW-DF2, RPBE, 4 runs (1 to 73 atoms): 76 to 1,231 s each on 16 vCPUs (AMD EPYC).", "HSE06+rVV10 single point in our DFT code, started from r²SCAN+rVV10's, with searches for lower electronic states, 3 runs (1 to 73 atoms): 13 to 53 s each on one H200.", "single points in our DFT code, with searches for lower electronic states, by r²SCAN+rVV10 (72 atoms): 156 s on 16 vCPUs (AMD EPYC).", "HSE06+rVV10 single point in our DFT code, started from r²SCAN+rVV10's, with searches for lower electronic states (72 atoms): 44 s on one H100.", "r²SCAN+rVV10 relaxation of the solid metal in our DFT code (1 atoms): 15 s on 8 vCPUs (AMD EPYC)."]}